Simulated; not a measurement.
{"subject": "A step of wet etching: the Ge–H bond of GeH₂(SiH₃)–H, attacked in water by water, helped by H₃PO₄, with 3 further water molecules", "context": "The cluster is a free molecule that stands for one site of SiGe, with no lattice to hold it. The etchant is met in hot phosphoric acid. Clusters and etchants are crossed systematically, so this needn't be a workable etch, and one step's rate isn't a film's etch rate.", "cluster_smiles": "[SiH3][GeH2:1][H:2]", "etchant_smiles": "[OH2:3].OP(O)(O)=O", "numbered_atoms": "1 is the centre, 2 leaves it, and 3 or an atom like it attacks. Protons on N, O, S and halogens are free to move, so the names are of the starting forms.", "total_charge": 0, "method": {"search": "A learned potential (OrbMol-v2), with a correction for the solvent that we fitted to DFT, searched at random for the complexes, intermediates and saddles, with protons passing directly or by way of the other molecules. It kept only paths on which the named etchant breaks the named bond, though a water may bind the centre too, and which leave the cluster's other bonds whole. So an attack by another of the molecules, on another bond or on a capping group may be faster. Most of that search ran on a quicker network that we taught to copy the potential, which then refined the lowest. All structures are closed shells, so no path by way of radicals, or of the solid's own electrons and holes, was searched.", "structures_and_vibrations": "B3LYP-D4 in PySCF, in a C-PCM continuum of water with SMD's radii (but at least 2 Å for metals), then converged the lowest candidates, followed each saddle downhill to both its ends by relaxations in short steps, and gave the vibrations, by differences of its forces. Its basis is def2-SVP on H to F, and def2-TZVP on heavier atoms without the main groups' f functions, with diffuse functions on N, chalcogens and halogens. Every structure, vibration and energy here is from DFT or beyond. ", "energies": "Final energies are single points by PySCF, in the def2-TZVPD basis with density fitting, in SMD's continuum of water at 25 °C, with SMD18's radii for Br and I and at least 2 Å for each metal. Elements past Kr have def2's scalar-relativistic core potentials, and there is no other relativity, no spin–orbit coupling and no counterpoise correction. The second continuum is C-PCM, with 1.2 times the van der Waals radii (1.32 Å for H, and at least 2.4 Å for metals) and no surface tensions. The values in a vacuum are on the same structures. There most ions with two or more negative charges don't bind their last electrons, which only the basis holds in. CCSD(T) is a composite estimate of its basis limit in a vacuum, with ωB97M-V's solvation energy added: Hartree–Fock in quadruple zeta, MP2's correlation extrapolated from triple and quadruple zeta (both by PySCF), and Psi4's DLPNO-CCSD(T) less its local MP2 in triple zeta, with its normal cut-offs, but for a tight one on pairs and looser ones on triples. The bases are jun-cc-pV(n+d)Z for H, B to F and Al to Cl, cc-pwCVnZ for the d block, and aug-cc-pwCVnZ less its highest diffuse shell for the heavier p block, with core potentials from Cu on. The d block's outer cores and the heavier p block's d shells are correlated, and other cores are frozen. On 14 small reactions of ours, the local approximation was 0.014 eV (0.6% of their mean size) from canonical CCSD(T) on average, and at most 0.04 eV (3%), and bound every complex a little too weakly. ωB97M-V was repeated in def2-QZVPPD, as a check of the basis. Psi4 repeated ωB97M-V as a second code, with PCMSolver's IEF-PCM on the same spheres, in the median of five tilings. It began from PySCF's orbitals in a small basis, and took from PySCF SMD's surface tensions and any core potentials' integrals.", "charges_and_bond_orders": "Charges, Wiberg's bond orders (both in intrinsic atomic orbitals) and frontier levels are ωB97M-V's in SMD. Atoms are numbered by their lines in that point's own structure, and angles are in degrees.", "free_energies": "A free energy adds to each method's energy the zero-point and thermal terms of a rigid rotor and harmonic oscillator, with Grimme's free-rotor entropy for soft modes, at 1 mol/L. Each state is the lowest arrangement that was found for it, with no symmetry number or entropy of conformers, so values are for one bond. Changes of conformer and of hydrogen bonds, the moves of protons away from an intermediate's centre or within the reactants' and products' complexes, and a metal's uptake of water are all taken to be fast.", "barriers_and_rates": "The barrier is the largest rise in free energy along the path, from the separate reactants, their complex, or any intermediate that is reached before that rise's top. B3LYP-D4, with estimated thermal terms, judges which minima off the path are so reached. But where such a minimum seemed deep enough to raise the barrier, and its way in lay within about 30 kJ/mol of that top, ωB97M-V at 25 °C settles it for all methods. Every method's barrier is along the path that is lowest by ωB97M-V, which needn't be its own lowest. Rates are Eyring's, with no tunnelling or recrossing. The continuum is that of pure water at 25 °C at every temperature, which is a rough stand-in for a hot or concentrated bath, and its own entropy is counted in the energy. Bringing molecules together costs a gas's entropy here, so a barrier from the separate reactants probably grows too fast with temperature, by roughly 15 kJ/mol in 100 K, and these rates give no reliable activation energy."}, "known_errors": "These calculations missed their check against measurements, in every method. On 31 measured rates of molecules in water, ωB97M-V's barriers are 13 kJ/mol (17%) off on average, which is over a hundredfold in rate. It orders 49 of 53 clearly different pairs of molecules' rates rightly, but its differences are about as far off as the measured ones are large. Against 19 etch rates of Si, Ge and their compounds, each taken as one site's barrier, it's 27 kJ/mol (30%) off, and orders only 16 of 21 clear pairs rightly, so it doesn't predict selectivities. Its 22 activation energies are 30 kJ/mol (51%) too low on average. No molecule tested an oxidation, fluoride's attack on Si, or any bond of Si or Ge but Si–O, and nothing tested HfO₂, ZrO₂, a low-k film or any III–V compound but AlN. For bonds of Ge, ωB97M-V rightly makes SiGe slower than Si in TMAH, but with a barrier 40 kJ/mol (46%) too high. That of Ge in H₂O₂ is 57 (83%) too high, which wrongly makes it slower than Si there, though it really etches far faster. Water's own path also runs in such a bath, so a barrier above water's doesn't mean that this etchant slows the step. In our own tests, three new searches in place of the one, with an earlier and less thorough way of following them up, moved 102 barriers by 4 kJ/mol (6%) on average, 13 of them by over 10, and by at most 26. Converging and vibrating the structures again in a triple-zeta basis on every atom moved 21 smaller cases' barriers by 1.2 kJ/mol (1.4%) on average, and by at most 4. The forces leave out the grid's response. Adding it, on a finer grid, moved 34 structures' free energies by 0.3 kJ/mol on average (0.4% of a typical barrier), and by at most 3.", "separate_reactants": {"about": "The zero of every level is the cluster alone at 1 mol/L, and the etchant together with its waters at 1 mol/L, each in the continuum.", "cluster": {"centre": "Ge2", "centre's_charge": 0.23, "centre's_neighbours": [{"atoms": "Ge2–H6", "group": "H, which leaves", "length_ang": 1.542, "bond_order": 0.97, "charge": -0.09}, {"atoms": "Ge2–Si1", "group": "SiH₃", "length_ang": 2.39, "bond_order": 1.01, "charge": 0.43, "angle_from_the_leaving_atom": 111}, {"atoms": "Ge2–H7", "group": "H", "length_ang": 1.542, "bond_order": 0.97, "charge": -0.09, "angle_from_the_leaving_atom": 108}, {"atoms": "Ge2–H8", "group": "H", "length_ang": 1.542, "bond_order": 0.97, "charge": -0.09, "angle_from_the_leaving_atom": 108}], "highest_filled_eV": -10.049, "lowest_empty_eV": 1.314}, "etchant_with_its_waters": {"molecules": "H₃PO₄ + 4 H₂O", "highest_filled_eV": -11.133}}, "mechanism": "direct: no adduct of the new group was found to lie on the path", "lowest_path_found": [{"point": "the reactants' complex", "molecules": "H₃PO₄ + GeSiH₆ + 4 H₂O", "free_energy_at_25_C_kJ_per_mol": {"ωB97M-V": 27.4, "PBE0-D3(BJ)": 25.2, "r²SCAN-D4": 28.1, "LC-ωPBE-D3(BJ)": 25.0, "ωB97M-V in C-PCM": 39.7}, "energy_without_thermal_terms_by_ωB97M-V_kJ_per_mol": -24.2, "centre": "Ge2", "centre's_charge": 0.21, "centre's_neighbours": [{"atoms": "Ge2–H3", "group": "H, which leaves", "length_ang": 1.545, "bond_order": 0.97, "charge": -0.09}, {"atoms": "Ge2–Si1", "group": "SiH₃", "length_ang": 2.388, "bond_order": 1.01, "charge": 0.43, "angle_from_the_leaving_atom": 110}, {"atoms": "Ge2–H16", "group": "H", "length_ang": 1.539, "bond_order": 0.97, "charge": -0.09, "angle_from_the_leaving_atom": 108}, {"atoms": "Ge2–H17", "group": "H", "length_ang": 1.543, "bond_order": 0.97, "charge": -0.08, "angle_from_the_leaving_atom": 108}]}, {"point": "saddle 1", "what": "Between the two ends of its descents, Ge2–O11 forms, Ge2–H3 breaks, H22 moves from O8 to O12 and H27 moves from O12 to H3.", "unstable_mode_per_cm": "710i", "that_mode_mostly_changes": ["O12–H27", "H3–H27"], "free_energy_at_25_C_kJ_per_mol": {"ωB97M-V": 156.4, "PBE0-D3(BJ)": 148.6, "r²SCAN-D4": 140.7, "LC-ωPBE-D3(BJ)": 157.6, "ωB97M-V in C-PCM": 168.4}, "energy_without_thermal_terms_by_ωB97M-V_kJ_per_mol": 103.6, "centre": "Ge2", "centre's_charge": 0.47, "centre's_neighbours": [{"atoms": "Ge2–H3", "group": "H₂, which leaves", "length_ang": 1.817, "bond_order": 0.37, "charge": -0.15}, {"atoms": "Ge2–Si1", "group": "SiH₃", "length_ang": 2.385, "bond_order": 0.98, "charge": 0.47, "angle_from_the_leaving_atom": 94}, {"atoms": "Ge2–O11", "group": "OH₂", "length_ang": 2.258, "bond_order": 0.27, "charge": -0.72, "hydrogen_bonds_accepted": 0, "angle_from_the_leaving_atom": 174}, {"atoms": "Ge2–H16", "group": "H", "length_ang": 1.532, "bond_order": 0.95, "charge": -0.06, "angle_from_the_leaving_atom": 88}, {"atoms": "Ge2–H17", "group": "H", "length_ang": 1.525, "bond_order": 0.96, "charge": -0.06, "angle_from_the_leaving_atom": 93}], "other_changing_bonds": [{"atoms": "H3–H27", "length_ang": 0.929, "bond_order": 0.48}, {"atoms": "O8–H22", "length_ang": 1.561, "bond_order": 0.17}, {"atoms": "O12–H27", "length_ang": 1.359, "bond_order": 0.31}]}, {"point": "the products' complex", "molecules": "H₃PO₄ + GeSiH₆O + H₂ + 3 H₂O", "free_energy_at_25_C_kJ_per_mol": {"ωB97M-V": 32.3, "PBE0-D3(BJ)": 34.9, "r²SCAN-D4": 29.2, "LC-ωPBE-D3(BJ)": 34.0, "ωB97M-V in C-PCM": 38.3}, "energy_without_thermal_terms_by_ωB97M-V_kJ_per_mol": -0.9, "centre": "Ge2", "centre's_charge": 0.65, "centre's_neighbours": [{"atoms": "Ge2–H3", "group": "H₂, which leaves", "length_ang": 5.54, "bond_order": 0, "charge": 0.0}, {"atoms": "Ge2–Si1", "group": "SiH₃", "length_ang": 2.391, "bond_order": 0.99, "charge": 0.43}, {"atoms": "Ge2–O12", "group": "OH", "length_ang": 1.849, "bond_order": 0.69, "charge": -0.79, "hydrogen_bonds_accepted": 2}, {"atoms": "Ge2–H16", "group": "H", "length_ang": 1.54, "bond_order": 0.94, "charge": -0.09}, {"atoms": "Ge2–H17", "group": "H", "length_ang": 1.54, "bond_order": 0.94, "charge": -0.09}], "imaginary_modes_counted_as_real_per_cm": ["51i"]}], "barrier": {"at_25_C_kJ_per_mol": {"ωB97M-V": 156.4, "PBE0-D3(BJ)": 148.6, "r²SCAN-D4": 140.7, "LC-ωPBE-D3(BJ)": 157.6, "ωB97M-V in C-PCM": 168.4}, "range_over_the_methods_kJ_per_mol": 27.7, "that_range_as_percent_of_ωB97M-V's_barrier": 18, "by_ωB97M-V_it_runs": "from the separate reactants to saddle 1", "its_parts_by_ωB97M-V_kJ_per_mol": {"energy_in_a_vacuum": 101.1, "the_continuum": 2.5, "zero_point_energy": 1.1, "thermal_enthalpy": -0.8, "minus_T_times_entropy": 52.5}, "the_same_rise_by_the_structures'_B3LYP-D4_kJ_per_mol": 147.9, "the_same_rise_in_repeats_kJ_per_mol": {"ωB97M-V/def2-QZVPPD": 161.4, "ωB97M-V by Psi4": 156.5}}, "rates": [{"celsius": 25, "barrier_by_ωB97M-V_kJ_per_mol": 156.4, "log10_of_the_rate_per_second_with_1_mol_per_L_of_etchant": {"ωB97M-V": -14.6, "PBE0-D3(BJ)": -13.2, "r²SCAN-D4": -11.9, "LC-ωPBE-D3(BJ)": -14.8, "ωB97M-V in C-PCM": -16.7}, "log10_of_the_dilute_rate_constant_from_the_separate_reactants_by_ωB97M-V_L_per_mol_s": -14.6}, {"celsius": 80, "barrier_by_ωB97M-V_kJ_per_mol": 166.7, "log10_of_the_rate_per_second_with_1_mol_per_L_of_etchant": {"ωB97M-V": -11.8, "PBE0-D3(BJ)": -10.6, "r²SCAN-D4": -9.5, "LC-ωPBE-D3(BJ)": -12.0, "ωB97M-V in C-PCM": -13.6}}, {"celsius": 160, "barrier_by_ωB97M-V_kJ_per_mol": 181.7, "log10_of_the_rate_per_second_with_1_mol_per_L_of_etchant": {"ωB97M-V": -8.9, "PBE0-D3(BJ)": -8.0, "r²SCAN-D4": -7.1, "LC-ωPBE-D3(BJ)": -9.1, "ωB97M-V in C-PCM": -10.4}}], "net_reaction": {"about": "That bond's reaction with the neutral reagent, between separate molecules in the continuum with no explicit water, each at 1 mol/L but for water, which is pure. Against eight measured equilibria, ωB97M-V's net reactions are 28 kJ/mol (109%) too favourable for the four in which HF replaces a borate's OH, and 6 (47%) off on average for the rest.", "smiles": "O + [SiH3][GeH3] >> [H][H] + [OH][GeH2][SiH3]", "free_energy_at_25_C_kJ_per_mol": {"ωB97M-V": 6.1, "PBE0-D3(BJ)": 12.2, "r²SCAN-D4": 2.9, "LC-ωPBE-D3(BJ)": 10.1, "CCSD(T)": 9.8, "ωB97M-V in C-PCM": 3.0}, "energy_without_thermal_terms_by_ωB97M-V_kJ_per_mol": 19.5}, "starts_in_the_search": 33624, "series": ["Ge–H, with H or SiH₃ on the centre, in which what changes is the number of SiH₃ groups on the centre", "Ge(SiH₃)–H, with H or OH on the centre, in which what changes is the number of OH groups on the centre", "Ge(SiH₃)–H, with H or F on the centre, in which what changes is the number of F groups on the centre", "GeH₂(SiH₃)–H with each etchant"], "structures_ang": {"the separate cluster": ["Si -0.064 -1.006 -0.659", "Ge 0.063 0.990 0.649", "H -1.444 -1.201 -1.174", "H 0.865 -0.924 -1.816", "H 0.305 -2.189 0.162", "H -0.323 2.220 -0.197", "H 1.495 1.201 1.182", "H -0.896 0.911 1.854"], "the reactants' complex": ["Si 1.502 1.609 1.812", "Ge 2.568 -0.399 1.081", "H 3.642 -0.069 0.019", "O 0.268 3.139 -2.112", "O -1.873 1.515 -1.606", "P -1.621 0.161 -1.051", "O -2.854 -0.782 -1.266", "O -0.420 -0.610 -1.705", "O -1.343 0.269 0.497", "O 1.616 0.802 -2.406", "O -2.620 -3.091 -0.121", "O -0.947 -2.002 1.803", "H 0.955 2.380 0.671", "H 0.416 1.317 2.781", "H 2.516 2.455 2.499", "H 1.585 -1.405 0.457", "H 3.275 -1.088 2.268", "H -2.801 -1.707 -0.836", "H 0.505 3.584 -1.284", "H -0.552 2.628 -1.897", "H -3.447 -3.421 0.265", "H 0.415 -0.063 -1.931", "H 1.261 1.723 -2.293", "H 2.385 0.741 -1.818", "H -2.048 -2.853 0.644", "H -0.011 -2.264 1.803", "H -1.162 -0.584 0.992", "H -1.212 -1.986 2.737"], "saddle 1": ["Si -2.053 0.666 1.332", "Ge 0.094 1.695 1.466", "H 0.510 0.926 3.059", "O -1.663 -0.915 -2.435", "O 1.590 -3.011 -1.562", "P 1.374 -1.694 -0.649", "O -0.190 -1.639 -0.353", "O 2.054 -1.891 0.678", "O 1.811 -0.551 -1.518", "O 0.074 1.207 -2.456", "O -0.397 2.847 -0.413", "O 1.104 -1.279 2.996", "H -2.026 -0.651 2.009", "H -2.464 0.524 -0.081", "H -3.011 1.558 2.035", "H 0.253 3.054 2.156", "H 1.338 1.144 0.777", "H -1.147 -0.093 -2.616", "H -1.517 -1.481 -3.208", "H 1.406 -3.843 -1.094", "H -0.762 -1.419 -1.150", "H 1.447 -1.516 2.067", "H 0.782 0.575 -2.133", "H 0.415 1.602 -3.272", "H 0.164 3.634 -0.501", "H -0.213 2.288 -1.224", "H 0.751 0.033 2.982", "H 0.275 -1.772 3.111"], "the products' complex": ["Si -0.598 1.855 -3.133", "Ge 1.304 0.642 -2.338", "H 0.404 -3.624 1.079", "O -0.173 1.949 1.115", "O -2.533 0.842 0.920", "P -2.445 -0.729 0.781", "O -1.758 -1.286 2.083", "O -1.501 -1.044 -0.439", "O -3.783 -1.326 0.589", "O 2.358 -1.286 1.063", "O 0.467 -0.193 2.812", "O 0.782 0.156 -0.632", "H -1.764 0.943 -3.230", "H -0.902 2.952 -2.181", "H -0.297 2.424 -4.470", "H 1.614 -0.668 -3.086", "H 2.586 1.478 -2.163", "H -0.036 2.889 0.922", "H 0.278 1.433 0.396", "H 0.356 0.703 2.431", "H -0.865 -0.868 2.363", "H -0.595 -0.580 -0.483", "H 3.310 -1.130 1.164", "H 2.261 -2.245 0.944", "H 1.187 -0.596 2.276", "H 0.543 -3.664 0.332", "H 1.453 -0.361 -0.121", "H -1.653 1.333 1.008"]}, "run_times": ["search by a learned potential (OrbMol-v2) plus a model of solvation, 3 runs (28 atoms): 651 to 1,422 s each on 32 vCPUs (AMD EPYC, Intel Xeon).", "convergence of saddles, with the descents to their ends, by B3LYP-D4 in C-PCM water, in PySCF, 2 runs (28 atoms): 986 to 1,123 s each on 8 vCPUs (AMD EPYC, Intel Xeon).", "relaxation of the lowest candidates by B3LYP-D4 in C-PCM water, in PySCF, 5 runs (20 to 28 atoms): 182 to 1,075 s each on 8 vCPUs (AMD EPYC, Intel Xeon).", "vibrations by B3LYP-D4 in C-PCM water, in PySCF, 3 runs (28 atoms): 636 to 806 s each on 32 vCPUs (AMD EPYC).", "search by a learned potential (OrbMol-v2) plus a model of solvation, 4 runs (2 to 9 atoms): 10 to 30 s each on 4 vCPUs (AMD EPYC).", "relaxation of the lowest candidates by B3LYP-D4 in C-PCM water, in PySCF, 4 runs (2 to 9 atoms): 12 to 50 s each on 4 vCPUs (AMD EPYC).", "vibrations by B3LYP-D4 in C-PCM water, in PySCF, 4 runs (2 to 9 atoms): 4 to 107 s each on 4 vCPUs (AMD EPYC).", "search by a learned potential (OrbMol-v2) plus a model of solvation (20 atoms): 636 s on 16 vCPUs (Intel Xeon).", "vibrations by B3LYP-D4 in C-PCM water, in PySCF (20 atoms): 343 s on 16 vCPUs (AMD EPYC).", "def2-TZVPD single points in PySCF, in four functionals in SMD water, and in ωB97M-V also in C-PCM and a vacuum, 3 runs (28 atoms): 509 to 783 s each on 8 vCPUs (AMD EPYC).", "ωB97M-V/def2-QZVPPD single point in SMD water, in PySCF, 3 runs (28 atoms): 355 to 514 s each on 16 vCPUs (AMD EPYC, Intel Xeon).", "def2-TZVPD single points in PySCF, in four functionals in SMD water, and in ωB97M-V also in C-PCM and a vacuum, 5 runs (2 to 20 atoms): 5 to 464 s each on 4 vCPUs (AMD EPYC, Intel Xeon).", "ωB97M-V/def2-QZVPPD single point in SMD water, in PySCF (8 atoms): 31 s on 4 vCPUs (AMD EPYC).", "ωB97M-V/def2-QZVPPD single point in SMD water, in PySCF (20 atoms): 187 s on 8 vCPUs (AMD EPYC)."]}